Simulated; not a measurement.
{"formula": "MgCN2", "space_group": "P6_3/mmc", "property": "point defect", "of": {"defect": "interstitial N"}, "method": {"name": "r²SCAN supercell at one k-point, searched from several starting structures in PBEsol, corrected for its size, and set against HSE06's band edges", "program": "VASP 6.6.1, with our DFT code for the band edges and the permittivity, and pydefect 0.10.1 for the correction"}, "notes": ["Charges from +1 to −3 were calculated, in a supercell of 72 atoms whose images lie 9.8 Å apart. There, at one mean-value k-point, away from Γ, VASP relaxed 16 defect structures with PBEsol, and then, with r²SCAN, the best at each charge that the defect held. A relaxation stops, often at its first step in the second functional, once it is predicted to gain under 4 meV more in the first or 8 meV in the second, and that gain is counted. One that runs out of steps may have up to 50 meV left. The size correction (after Kumagai and Oba) uses a static permittivity of 6.0 to 12.1 by axis.", "N₂ is taken as no richer than at 1000 K and 1 bar, and all else is at 0 K.", "The remaining notes are on the crystal's structure and ground state.", "The gap in r²SCAN is typically 20 to 30% too narrow, by our tests."], "caution": "Some of these results are doubtful; see the notes after them.", "values": {"host_band_gap_eV": 4.97, "stable_charges": [1, 0, -1, -2, -3], "transition_levels": [{"charges": "+1/0", "above_valence_band_eV": 0.58, "below_conduction_band_eV": 4.38}, {"charges": "0/-1", "above_valence_band_eV": 2.46, "below_conduction_band_eV": 2.51}, {"charges": "-1/-2", "above_valence_band_eV": 4.03, "below_conduction_band_eV": 0.94}, {"charges": "-2/-3", "above_valence_band_eV": 4.17, "below_conduction_band_eV": 0.8}], "formation_energy_with_fermi_level_at_valence_band_top_eV": {"+1": 4.82, "0": 5.41, "-1": 7.87, "-2": 11.9, "-3": 16.07}, "formation_energy_with_fermi_level_in_mid_gap_eV": 5.38, "growth_for_these_energies": {"favours_the_defect": "most", "chemical_potentials_from_elements_at_0_K_eV": {"N": -1.03}, "in_equilibrium_with": ["N₂ gas at 1000 K and 1 bar"]}, "opposite_growth": {"chemical_potentials_from_elements_at_0_K_eV": {"N": -1.11}, "in_equilibrium_with": ["elemental C", "solid Mg₃N₂ from the Materials Project"], "adds_to_formation_energy_eV": 0.08}, "unpaired_electrons": {"+1": 0, "0": 1, "-1": 0, "-2": 1, "-3": 0}, "capture_of_a_carrier": {"charge_before": 0, "captures": "electron", "zero_phonon_line_eV": 2.51, "relaxation_energy_eV": 1.36, "mean_phonon_energy_meV": 108, "huang_rhys_factor": 12.5, "classical_barrier_to_nonradiative_capture_eV": 0.24, "emission_peak_if_radiative_eV": 1.15, "emission_width_at_300_K_eV": 0.92}}, "structure": {"cell": {"a": 3.263, "c": 9.421}, "sites": [["Mg", "2a", 0, 0, 0], ["C", "2c", "1/3", "2/3", 0.25], ["N", "4f", "1/3", "2/3", 0.1202]], "relaxed_in": "r²SCAN", "starting_structure": "a calculated one from the Alexandria database"}, "ground_state": {"method": "r²SCAN", "program": "our DFT code", "energy_above_hull_meV_per_atom": 0, "magnetic_order": "none"}, "notes_on_the_results": {"notes": ["Aligned by the mean electrostatic potential, HSE06's valence-band top lies 0.53 eV below r²SCAN's, and its conduction-band bottom 0.26 eV above r²SCAN's, whose gap is 4.18 eV with the supercell's settings. Unless it is said below, a deep level stays put while those edges move, so its depth changes by that edge's shift.", "At a charge of −3, it has 3 C at 1.48 Å. At a charge of −2, with one unpaired electron and 53% of the atoms' spin on one N, it has 3 C at 1.48 Å. At a charge of −1, it has 1 C at 1.31 Å and 1 Mg at 1.97 Å. At a charge of 0, with one unpaired electron and 87% of the atoms' spin on two N, it has 1 C at 1.35 Å, 1 N at 1.46 Å and 1 Mg at 2.02 Å. At a charge of +1, it has 1 N at 1.13 Å, and one C atom has moved 1.1 Å away from it.", "From its element at 0 K, whatever else that would form, it costs 1.03 eV less.", "At a charge of 0 the defect can capture an electron from the conduction-band bottom, which frees 2.51 eV. The atoms then move, by 1.6 amu^½ Å in mass-weighted distance, and give 1.36 eV to phonons, so the emission peaks at 1.15 eV. Of that relaxation, 0.41 eV is the correction for the cell's size, mostly for the ions' polarisation beyond it. The motion and its forces are only those within the cell. By the forces that set off that motion, the phonons' mean energy is 108 meV, and so the Huang–Rhys factor is 13. That makes the band 0.90 eV wide at half its height in the cold, and 0.92 eV at 300 K. The two states' parabolas cross 0.24 eV up, which is the classical barrier to capture without light. Any error in HSE06's gap passes into these energies. Stiff modes rule the phonons' mean energy, so the Huang–Rhys factor is a lower bound. The electron is taken from its band's edge, though by this method it first traps itself in this crystal, by 0.70 eV, which would lower the zero-phonon line by as much. In our tests in GaN, this method's emission peaks were 0.15 to 0.9 eV too low.", "The size correction reaches 2.1 eV, so the energy at a charge of −3 is less sure. By this method, the last electron at a charge of −3 is bound hardly more deeply, if at all, than one that traps itself in the perfect crystal, which gains 0.70 eV with its self-interaction avoided. So it may belong or pass to the host, and that charge may not be stable. The charge −2 is stable by only 0.07 eV, which is within this method's error, so it may not be stable at all. Each charge's spin was chosen at a k-point that splits degenerate levels, and in PBEsol unless another came close there, so a higher one may be the true one. Only its likeliest places were calculated, so a lower one may have been missed. Only the nearest neighbours are listed, so longer bonds may be left out. HSE06 often makes so wide a gap too narrow, by a few tenths of an eV or, in the widest, by over 2 eV, so levels may lie further from one edge or both than is given, and one just inside the true gap may be missed. The edges' error also passes into the formation energies of charged states, and of those with a shallow or localised carrier.", "Another form of this crystal is 1 meV per atom lower, so this one may be unstable to a distortion that this supercell can't hold."], "on_the_method": {"known_error": "This sort of defect wasn't checked systematically, but donors' levels deeper than 0.1 eV were 0.4 eV from measured ones on average, and anion vacancies' 0.6 eV; formation energies were 0.5 eV off for Schottky and Frenkel pairs, nearly all in halides, and a like calculation of neutral oxygen vacancies was 0.8 eV off."}}, "run_times": {"this_property": ["Our DFT code, r²SCAN single point (8 atoms, 147 k-points): 5 s on 4 vCPUs (AMD EPYC).", "Our DFT code, HSE06 single point (8 atoms, 72 k-points): 5 s on 16 vCPUs (Intel Xeon).", "Our DFT code, r²SCAN single point with band energies (8 atoms, 243 k-points, bands at 4 k-points): 3 s on 4 vCPUs (AMD EPYC).", "Our DFT code, r²SCAN DFPT Γ-point phonons, permittivity and Born charges with their ground state (8 atoms, 147 k-points, further k-points of its own for the field's response): 25 s on 4 vCPUs (AMD EPYC).", "pydefect, finite-size charge corrections, 20 runs: 2 to 4 s each on 4 vCPUs (AMD EPYC), summing to 49 s.", "Its runs, timed or not, include those on the perfect crystal, and any on an element, but not those behind its hull of competing phases."]}}